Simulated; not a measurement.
{"material": "amorphous Al₆₅Si₃₅ oxynitride with 7% N", "family": "silicate glasses and oxynitrides", "design": {"base": "Al", "second": "Si", "second_percent": 35, "third": null, "third_percent": 0, "fourth": null, "fourth_percent": 0, "nitrogen": 7}, "nominal_atomic_percent": {"Al": 24.82, "N": 4.33, "O": 57.48, "Si": 13.37}, "method": "The learned potential PET-MAD-S 1.6 cooled 6 melts of about 100 atoms (starting temperature 3600 to 4200 K) at 79 to 93 K/ps, with its pressure corrected to DFT's, to 45% of their starting temperature, and then to 300 K in a few ps. r²SCAN+rVV10 then relaxed each glass's atoms and volume at 0 K. Springs kept the hot anions from pairing. So fast a quench leaves more disorder than a real glass has, and the composition may really crystallise or unmix. VASP then calculated the cells in r²SCAN+rVV10 at one k-point, without spin. A cell counts as relaxed if no force is over 0.15 eV/Å. A learned potential proposes how the ions follow a strain or a field, and directions in which it slides are pinned. That can leave one cell's modulus a fifth too high. The moduli are Voigt's averages, an upper bound. Neighbours are counted within 1.32 times the cation's usual distance to its three nearest anions, and their means are over the cations. The mean bond length averages each kind of bond's median. The formation energy is from the elements' crystals and molecules, whose runs had their own cutoff and k-meshes, with no correction. The electrons' responses are plain r²SCAN's. The spectrum is of independent electrons on a finer mesh, with the empty bands raised by HSE06's shift. Tauc's line is fitted where α is 30,000 to 200,000 per cm, and no gap is given where it ends well below the cells' lowest transitions. The index is at 633 nm, from ε∞ in a finite field, with that spectrum's dispersion.", "check_against_measurements": {"summary": "Against measurements on dense films and bulk glasses of oxides and oxynitrides, this method's mean error, and its root-mean-square error in a change, were: density 1% low and 5% (45 cases); Young's modulus 18% low and 21% (29 cases); index 1% high and 3% (34 cases); dielectric constant κ 3% low and 37% (76 cases); Tauc gap 13% low and 23% (31 cases, and 1 with no value). Over amorphous materials of all sorts, they were 1% high and 2% for 50 bond lengths, and 1% high and 13% for 53 coordination numbers. No formation energy or thermal conductivity was compared.", "properties": {"density": {"bar": "met", "least_change_taken_as_resolved": "12%"}, "Young's modulus": {"bar": "missed, with an error in a change of 21% (23% among films), against a bar of 11% and 64% for predicting no change", "least_change_taken_as_resolved": "26%"}, "refractive index": {"bar": "missed, with an error in a change of 4.1% among films, against a bar of 3.5% and 19% for predicting no change", "least_change_taken_as_resolved": "7%"}, "dielectric constant κ": {"bar": "missed, with an error in a change of 37% (45% among films), against a bar of 15% and 90% for predicting no change", "least_change_taken_as_resolved": "57%"}, "Tauc gap": {"bar": "missed, with an error in a change of 23%, against a bar of 9% and 39% for predicting no change", "least_change_taken_as_resolved": "26%"}, "mean bond length": {"bar": "missed, with an error in a change of 2.7% among films, against a bar of 2% and 22% for predicting no change", "least_change_taken_as_resolved": "4%"}, "mean coordination number": {"bar": "missed, with an error in a change of 13% (15% among films), against a bar of 10% and 69% for predicting no change", "least_change_taken_as_resolved": "17%"}}}, "density_g_per_cm3": {"mean": 2.865, "standard_error": 0.048, "cells": 6}, "youngs_modulus_gpa": {"mean": 131.15, "standard_error": 9.201, "cells": 6}, "refractive_index": {"mean": 1.637, "standard_error": 0.013, "cells": 4}, "static_dielectric_constant": {"mean": 7.1, "standard_error": 0.238, "cells": 4}, "tauc_gap_ev": {"mean": 5.867, "standard_error": 0.096, "cells": 4}, "mean_coordination": {"mean": 4.329, "standard_error": 0.028, "cells": 6}, "mean_bond_length_angstrom": {"mean": 1.759, "standard_error": 0.002, "cells": 6}, "formation_energy_ev_per_atom": {"mean": -2.945, "standard_error": 0.006, "cells": 6}, "reuss_lower_bound_on_youngs_modulus_gpa": 120.338, "neighbours": {"Al": {"N": {"number": 0.351, "median_distance_angstrom": 1.859}, "O": {"number": 4.128, "median_distance_angstrom": 1.815}}, "N": {"Al": {"number": 2.0, "median_distance_angstrom": 1.859}, "Si": {"number": 1.346, "median_distance_angstrom": 1.699}}, "O": {"Al": {"number": 1.781, "median_distance_angstrom": 1.815}, "Si": {"number": 0.843, "median_distance_angstrom": 1.63}}, "Si": {"N": {"number": 0.438, "median_distance_angstrom": 1.699}, "O": {"number": 3.612, "median_distance_angstrom": 1.63}}}, "spectrum": {"note": "Near and below the gap it includes the defect states that so fast a quench leaves.", "photon_energy_ev": [4.9, 5.4, 5.9, 6.4, 6.9, 7.4, 7.9, 8.4, 8.9], "epsilon_2": [0.001, 0.009, 0.037, 0.09, 0.171, 0.365, 0.552, 0.793, 1.069]}, "notes_on_the_results": {"remarks": ["HSE06's highest filled and lowest empty levels at Γ, which may be a defect's, lie 4.72, 5.09, 5.14, 4.96 eV apart in the cells. It puts the six levels on each side of the gap 1.08 eV further apart, on average, than r²SCAN does.", "Tauc's line is fitted to the cells' mean r²SCAN spectrum of independent electrons, raised by that much, where α is 30,000 to 200,000 cm⁻¹. α first reaches 10,000 cm⁻¹ at 6.10 eV and 100,000 cm⁻¹ at 7.80 eV.", "The cells' own indices are 1.670, 1.619, 1.647, 1.611, and those cells' mean density is 2.858 g/cm³."]}, "run_times": ["melt and quench on the learned potential PET-MAD-S 1.6 (with VASP's single points, to correct its pressure), 6 runs (97 to 102 atoms): 5,917 to 7,199 s each on 4 vCPUs (AMD EPYC).", "r²SCAN+rVV10 relaxation in VASP, 6 runs (97 to 102 atoms): 201 to 452 s each on 16 vCPUs (AMD EPYC, Intel Xeon).", "r²SCAN response to a field in VASP, 4 runs (97 to 102 atoms): 728 to 1,171 s each on 16 vCPUs (AMD EPYC).", "r²SCAN+rVV10 force constants in VASP, 4 runs (97 to 102 atoms): 324 to 545 s each on 16 vCPUs (AMD EPYC, Intel Xeon).", "r²SCAN+rVV10 elastic constants in VASP, 6 runs (97 to 102 atoms): 564 to 930 s each on 16 vCPUs (AMD EPYC).", "HSE06 levels in VASP, 4 runs (97 to 102 atoms): 110 to 150 s each on 16 vCPUs (AMD EPYC, Intel Xeon).", "r²SCAN optical spectrum in VASP, 4 runs (97 to 102 atoms): 498 to 622 s each on 16 vCPUs (AMD EPYC)."]}